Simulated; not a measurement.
{"formula": "Mg4NiCu2", "space_group": "R-3m", "property": "relaxed structure and formation energy", "method": {"name": "r²SCAN", "program": "dft", "known_error": "On alloys and other crystals with few anions or none in our tests, it missed measured formation enthalpies by 0.05 eV per atom and volumes by 1.5% on average. Its competing phases and elements may have used any of our builds. Put on one zero, their energies agreed within 0.13 meV per atom in nine of ten, but about one magnetic run in fifty ended in another state."}, "notes": ["A learned potential took the relaxation's first steps, and DFT finished it. No distortion of lower symmetry was looked for, except any that an order of spins or orbitals brings, so the crystal may be unstable against one.", "The hull is built from a list of measured and predicted phases of these elements, in the same method. Most of those were relaxed by a learned potential and then loosely by DFT, which in a few left the potential's cell as it was.", "In our tests the cohesive energies of 22 transition metals missed by 0.4 eV per atom on average, and a compound carries its elements' errors in proportion.", "The states at the Fermi level are averaged over about 0.1 eV.", "A label such as Mg1 counts that element's sites, in the structure's order.", "The formation energy is relative to hcp Mg, ferromagnetic fcc Ni and fcc Cu.", "Our list of phases has no other structure of this formula, so none was compared."], "values": {"formation_energy_eV_per_atom": -0.035, "energy_above_hull_meV_per_atom": 83, "cohesive_energy_eV_per_atom": 2.79, "band_gap_eV": 0.0, "states_at_fermi_level_per_eV_per_atom": 0.4, "unenhanced_sommerfeld_coefficient_mJ_per_K2_per_mol_of_atoms": 0.93, "density_g_per_cm3": 4.05, "volume_Å3_per_atom": 16.57, "magnetic_order": "none", "dimensions_of_bonding": 3, "is_polar": false, "nearest_neighbours_Å": {"Mg–Cu": 2.57, "Mg–Ni": 2.68}, "neighbours": {"Mg1": "1 Ni at 2.68 Å, 4 Cu (3 at 2.73 and 1 at 2.75 Å) and 6 Mg (3 at 3.03 and 3 at 3.06 Å)", "Mg2": "4 Cu (1 at 2.57 and 3 at 2.60 Å), 3 Ni at 2.69 Å and 6 Mg (3 at 3.06 and 3 at 3.15 Å)", "Ni": "8 Mg (2 at 2.68 and 6 at 2.69 Å) and 6 Cu at 2.99 Å", "Cu": "8 Mg at 2.57 to 2.75 Å and 3 Ni at 2.99 Å"}, "lowest_mixture_of_other_formulas": [{"formula": "Mg4NiCu", "space_group": "P6_222", "share_of_atoms": 0.714, "formation_energy_eV_per_atom": -0.113, "structure_is_from": "the Materials Project"}, {"formula": "MgCu2", "space_group": "Fd-3m", "share_of_atoms": 0.143, "formation_energy_eV_per_atom": -0.126, "structure_is_from": "the Materials Project"}, {"formula": "Mg2NiCu3", "space_group": "R-3m", "share_of_atoms": 0.143, "formation_energy_eV_per_atom": -0.137, "structure_is_from": "Alexandria"}], "energy_above_that_mixture_meV_per_atom": 83}, "structure": {"cell": {"a": 4.356, "c": 21.176}, "sites": [["Mg", "6c", 0, 0, 0.1266], ["Mg", "6c", 0, 0, 0.3779], ["Ni", "3a", 0, 0, 0], ["Cu", "6c", 0, 0, 0.2567]], "relaxed_in": "r²SCAN", "before_relaxation": {"source": "a calculated one from the Alexandria database", "space_group": "R-3m", "cell": {"a": 4.394, "c": 21.356}, "sites": [["Mg", "6c", 0, 0, 0.1268], ["Mg", "6c", 0, 0, 0.378], ["Ni", "3a", 0, 0, 0], ["Cu", "6c", 0, 0, 0.256]]}}, "notes_on_the_results": {"notes": ["No lower state came from starting with parallel or opposed spins."]}, "run_times": {"relaxation_and_ground_state": ["The learned potential PET-OMat, first guess at the structure, which DFT may not use (7 atoms): 12 s on 4 vCPUs (AMD EPYC).", "r²SCAN single point, 7 runs: from 4 s (7 atoms, 256 k-points, light settings) to 9 s (14 atoms, 128 k-points, spin-polarised, light settings) on 4 vCPUs (AMD EPYC), summing to 46 s.", "r²SCAN single point, 2 runs (14 atoms, 128 k-points, spin-polarised, light settings): 11 to 13 s each on 16 vCPUs (AMD EPYC).", "r²SCAN relaxation (7 atoms, 392 k-points, 4 steps): 12 s on 4 vCPUs (AMD EPYC).", "r²SCAN relaxation (7 atoms, 864 k-points, 4 steps): 9 s on 16 vCPUs (AMD EPYC).", "r²SCAN single point with band energies (7 atoms, 500 k-points, bands at 213 k-points): 13 s on 4 vCPUs (AMD EPYC).", "Together these used 14 vCPU-minutes."]}}